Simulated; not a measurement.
{"formula": "La3MnC3", "space_group": "Cmcm", "property": "relaxed structure and formation energy", "method": {"name": "r²SCAN", "program": "dft", "known_error": "On magnetic metals in our tests, it missed measured formation enthalpies by 0.08 eV per atom and volumes by 2% on average. Its competing phases and elements may have used any of our builds. Put on one zero, their energies agreed within 0.13 meV per atom in nine of ten, but about one magnetic run in fifty ended in another state."}, "notes": ["A learned potential took the relaxation's first steps, and DFT finished it. No distortion of lower symmetry was looked for, except any that an order of spins or orbitals brings, so the crystal may be unstable against one.", "The hull is built from a list of measured and predicted phases of these elements, in the same method. Most of those were relaxed by a learned potential and then loosely by DFT, which in a few left the potential's cell as it was.", "In our tests the cohesive energies of 22 transition metals missed by 0.4 eV per atom on average, and a compound carries its elements' errors in proportion.", "The states at the Fermi level are averaged over about 0.1 eV.", "A label such as La1 counts that element's sites, in the structure's order.", "Our list of phases has no other structure of this formula, so none was compared.", "r²SCAN can give a metal moments that are too large, or that the real one lacks, and can choose the wrong order."], "structure": {"cell": {"a": 8.798, "b": 10.766, "c": 5.532}, "sites": [["La", "4c", 0, 0.1105, 0.25], ["La", "8g", 0.2035, 0.378, 0.25], ["Mn", "4c", 0, 0.7018, 0.25], ["C", "4c", 0, 0.8734, 0.25], ["C", "8g", 0.1851, 0.6339, 0.25]], "relaxed_in": "r²SCAN", "before_relaxation": {"source": "a guess, made by putting other elements into a known structure and scaling its cell", "space_group": "Cmcm", "cell": {"a": 8.957, "b": 10.93, "c": 5.392}, "sites": [["La", "4c", 0, 0.1075, 0.25], ["La", "8g", 0.2105, 0.3798, 0.25], ["Mn", "4c", 0, 0.6972, 0.25], ["C", "4c", 0, 0.8739, 0.25], ["C", "8g", 0.1954, 0.6275, 0.25]]}}, "values": {"formation_energy_eV_per_atom": -0.196, "energy_above_hull_meV_per_atom": 94, "cohesive_energy_eV_per_atom": 5.61, "band_gap_eV": 0.0, "states_at_fermi_level_per_eV_per_atom": 0.44, "unenhanced_sommerfeld_coefficient_mJ_per_K2_per_mol_of_atoms": 1.03, "density_g_per_cm3": 6.44, "volume_Å3_per_atom": 18.72, "magnetic_order": "antiferromagnetic", "kind_of_order_is_decided_in_this_method": true, "net_moment_μB_per_formula_unit": 0.0, "dimensions_of_bonding": 3, "is_polar": false, "nearest_neighbours_Å": {"Mn–C": 1.79, "La–C": 2.55}, "neighbours": {"La1": "5 C (1 at 2.55, 2 at 2.77 and 2 at 2.78 Å), 10 La at 3.39 to 3.80 Å and 2 Mn at 3.43 Å", "La2": "5 C at 2.61 to 2.80 Å, 3 Mn (1 at 3.23 and 2 at 3.40 Å) and 7 La at 3.39 to 3.82 Å", "Mn": "3 C (2 at 1.79 and 1 at 1.85 Å) and 8 La (2 at 3.23, 4 at 3.40 and 2 at 3.43 Å) [MnC₃ trigonal plane]", "C1": "1 Mn at 1.85 Å and 5 La (1 at 2.55, 2 at 2.61 and 2 at 2.77 Å)", "C2": "1 Mn at 1.79 Å and 5 La at 2.76 to 2.80 Å"}, "lowest_mixture_of_other_formulas": [{"formula": "La11Mn3C18", "space_group": "R-3", "share_of_atoms": 0.571, "formation_energy_eV_per_atom": -0.378, "structure_is_from": "the Materials Project"}, {"formula": "La2C", "space_group": "R-3m", "share_of_atoms": 0.321, "formation_energy_eV_per_atom": -0.223, "structure_is_by_analogy": true}, {"formula": "LaMn5", "space_group": "Amm2", "share_of_atoms": 0.107, "formation_energy_eV_per_atom": -0.022, "structure_is_by_analogy": true}], "energy_above_that_mixture_meV_per_atom": 94}, "notes_on_the_results": {"notes": ["Through its 5 C, La1 shares edges with 8 La, and corners with 4 La (La–C–La 75 to 173°) and 5 Mn. Through its 5 C, La2 shares edges with 7 La and 1 Mn, and corners with 6 La (La–C–La 75 to 178°) and 3 Mn. Through its 3 C, Mn shares edges with 2 La, and corners with 11 La.", "The formation energy is relative to double hcp La, antiferromagnetic δ-Mn (lower in r²SCAN than its usual form) and graphite."]}, "run_times": {"relaxation_and_ground_state": ["The learned potential PET-OMat, first guess at the structure, which DFT may not use (14 atoms): 8 s on 4 vCPUs (AMD EPYC).", "r²SCAN single point, 2 runs (14 atoms): 16 s (180 k-points, light settings) and 21 s (48 k-points, spin-polarised) on 4 vCPUs (AMD EPYC).", "r²SCAN single point, 22 runs (spin-polarised): from 10 s (14 atoms, 192 k-points, light settings) to 44 s (14 atoms, 360 k-points) on 16 vCPUs (AMD EPYC), summing to 8.0 min.", "r²SCAN relaxation, 6 runs (14 atoms, spin-polarised): from 22 s (180 k-points, 6 steps) to 38 s (128 k-points, 7 steps) on 16 vCPUs (AMD EPYC), summing to 3.1 min.", "r²SCAN single point with band energies (14 atoms, 360 k-points, bands at 144 k-points, spin-polarised): 57 s on 16 vCPUs (AMD EPYC).", "Together these used 3.3 vCPU-hours."]}}